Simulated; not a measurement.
{"formula": "Ba2Pd4InSn3", "space_group": "P-4m2", "property": "orbital make-up of the electronic states", "method": {"name": "r²SCAN, with Löwdin's projections of the states", "program": "our DFT code", "known_error": "In our tests on 61 crystals, our DFT code and VASP agreed within 0.05 eV on a centre and 1 point on a share nine times in ten, but another choice of orbitals often changes a share by 10 to 60% of itself, and typically moves a centre by 0.1 eV, or by 0.3 for an early metal's d and 0.7 for a metal's p."}, "notes": ["Our DFT code projects the states on free atoms' orbitals, made orthogonal by Löwdin's method, and our own script averages over energy, so counts and shares are approximate.", "A shell's centre is the mean energy of the middle 80% of its filled states, over all its element's atoms, and its marks are the means around their 10% and 90% points. Its count includes its share of the bonds, so a formally empty shell has one too.", "Energies are from the Fermi level, and states are counted down to −12 eV, or −17 for Ba 5p, In 5s, In 5p, Sn 5s and Sn 5p. A shell may have gaps between its marks, so its centre is a mean and needn't be a level. Weight in a distant band can pull a mark far out, and the centre too.", "Densities of states are of both spins, and are converged to about 5%, except beside narrow peaks and in dips. Those at the Fermi level are averaged over about 0.1 eV, so beside a steep edge they take in its tail.", "The rest of the states lies in shells that aren't named, such as most elements' outer s, or in no orbital, as between the atoms. Most metals' empty p shells aren't projected on, so their neighbours' counts and shares take in part of that weight.", "The empty d shell of Ba is projected on for the shares, and not for the counts.", "The d shell of Ba is wide enough to take in part of the neighbours' states, so its weight at the Fermi level can be too high.", "These states are calculated without spin–orbit coupling, which would split Ba 5p, In 5p and Sn 5p."], "structure": {"cell": {"a": 4.768, "c": 10.784}, "sites": [["Ba", "2g", 0, 0.5, 0.2453], ["Pd", "1a", 0, 0, 0], ["Pd", "1b", 0.5, 0.5, 0], ["Pd", "2g", 0, 0.5, 0.6293], ["In", "1c", 0.5, 0.5, 0.5], ["Sn", "1d", 0, 0, 0.5], ["Sn", "2g", 0, 0.5, 0.8829]], "relaxed_in": "r²SCAN", "starting_structure": "a calculated one from the Alexandria database"}, "values": {"filled_shells": {"Ba 5p": {"electrons_per_atom": 6.0, "centre_eV": -13.5, "lower_mark_eV": -13.6, "upper_mark_eV": -12.8}, "Pd 4d": {"electrons_per_atom": 9.4, "centre_eV": -3.08, "lower_mark_eV": -4.1, "upper_mark_eV": -2.0}, "In 5s": {"electrons_per_atom": 1.4, "centre_eV": -5.38, "lower_mark_eV": -7.6, "upper_mark_eV": -1.3}, "In 5p": {"electrons_per_atom": 2.1, "centre_eV": -2.71, "lower_mark_eV": -7.8, "upper_mark_eV": -0.2}, "Sn 5s": {"electrons_per_atom": 1.5, "centre_eV": -7.39, "lower_mark_eV": -8.5, "upper_mark_eV": -2.2}, "Sn 5p": {"electrons_per_atom": 2.9, "centre_eV": -2.53, "lower_mark_eV": -4.9, "upper_mark_eV": -0.3}}, "states_at_the_fermi_level_per_eV_per_atom": 0.66, "mean_states_per_eV_per_atom_in_ranges_from_the_fermi_level": {"−1.5 to 0 eV": 0.52, "−0.3 to 0 eV": 0.59, "0 to 0.3 eV": 0.56, "0 to 1.5 eV": 0.46}, "shares_at_the_fermi_level_percent": {"Sn 5p": 38, "Ba 5d": 21, "Pd 4d": 18, "In 5p": 12, "Sn 5s": 3, "In 5s": 1, "the rest": 7}, "states_at_the_fermi_level_per_eV_per_atom_of_its_element": {"Ba 5d": 0.69, "Pd 4d": 0.29, "In 5s": 0.06, "In 5p": 0.8, "Sn 5s": 0.059, "Sn 5p": 0.83}}, "ground_state": {"method": "r²SCAN", "program": "our DFT code", "energy_above_hull_meV_per_atom": 1, "magnetic_order": "none"}, "notes_on_the_results": {"notes": ["Within 1.5 eV of the Fermi level the density of states, per eV and atom and averaged over about 0.1 eV, is highest (0.66) at the Fermi level. Within 1.5 eV of the Fermi level it is lowest (0.35) at −1.45 eV."]}, "run_times": {"this_property": ["Our DFT code, r²SCAN single point with density of states, 2 runs (10 atoms, 256 k-points, 1,176-point k-mesh for the density of states): 43 to 50 s each on 16 vCPUs (AMD EPYC).", "Of these, the runs added for the analysis of the shells (methods run: r²SCAN) used 11 vCPU-minutes.", "Of these, the runs added for the analysis of the Fermi level (methods run: r²SCAN) used 13 vCPU-minutes.", "A calculation may also rest on runs that weren't added for it."]}}